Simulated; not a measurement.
{"formula": "CsI3", "space_group": "Pnma", "property": "effective masses", "method": {"name": "r²SCAN+rVV10 without spin–orbit coupling or phonons, as the bare bands' conductivity masses, averaged over each edge's carriers at 300 K", "program": "The DFT code and BoltzTraP2 26.3.1", "known_error": "We have no test on bands as narrow as its holes', whose masses depend strongly on the functional, and whose real carriers often hop as small polarons, while in our tests the electrons' masses of 12 semiconductors were 8% off HSE06's."}, "notes": ["A carrier's mass is the harmonic mean over directions.", "The distance to the next band is the least at one k-point, among the states within 0.1 eV of the edge.", "Spin–orbit coupling on its heavy atoms can change the masses markedly.", "Coordinates of k are in the reciprocal axes of the conventional cell.", "The remaining notes are on the crystal's structure and ground state.", "The gap of a halide in r²SCAN+rVV10 is typically 25 to 35% too narrow, by our tests.", "With spin–orbit coupling a gap in r²SCAN+rVV10 is usually too narrow, so it needn't be nearer the real one than the gap without."], "structure": {"cell": {"a": 10.94, "b": 6.756, "c": 10.054}, "sites": [["Cs", "4c", 0.1724, 0.25, 0.0316], ["I", "4c", 0.1246, 0.25, 0.5486], ["I", "4c", 0.3368, 0.25, 0.3562], ["I", "4c", 0.4274, 0.25, 0.7613]], "relaxed_in": "r²SCAN+rVV10", "starting_structure": "a measured one from the Crystallography Open Database"}, "values": {"electron_mass_mₑ": 3.0, "electron_masses_by_direction_mₑ": {"along a": 2.0, "along c": 2.6, "along b": 7.4}, "electron_density_of_states_mass_mₑ": 6.6, "effective_density_of_conduction_states_at_300_K_per_cm3": 4.3e+20, "conduction_bottom_at": "zone-boundary point k = (0, 0, 0.5)", "distance_to_the_next_conduction_band_eV": 0.0, "hole_mass_mₑ": 3.1, "hole_masses_by_direction_mₑ": {"along a": 1.8, "along c": 4.1, "along b": 5.8}, "hole_density_of_states_mass_mₑ": 4.9, "effective_density_of_valence_states_at_300_K_per_cm3": 2.8e+20, "valence_top_at": "near k = (0, 0.33, 0)", "distance_to_the_next_valence_band_eV": 0.0}, "ground_state": {"method": "r²SCAN+rVV10", "program": "dft", "energy_above_hull_meV_per_atom": 0, "magnetic_order": "none"}, "notes_on_the_results": {"notes": ["Two bands meet at the conduction bottom."]}, "run_times": {"this_property": ["r²SCAN+rVV10 single point with band energies, 6 runs (16 atoms, 16 k-points): from 24 s (bands at 20 k-points) to 73 s (bands at 320 k-points) on 16 vCPUs (AMD EPYC), summing to 5.2 min.", "r²SCAN+rVV10 single point with band energies (16 atoms, 16 k-points, bands at 2 k-points): 28 s on 4 vCPUs (AMD EPYC).", "BoltzTraP2, band interpolation and Boltzmann transport (16 atoms, 12 bands, 482 irreducible k-points): 7 s on 4 vCPUs (Intel Xeon).", "Together these used 86 vCPU-minutes."]}}